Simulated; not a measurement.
{"formula": "GaTaO4", "space_group": "C2/m", "property": "dielectric response", "method": {"name": "r²SCAN perturbation theory, at 0 K", "program": "dft", "known_error": "In our tests against measurements, in r²SCAN, electronic permittivities under 5, in transition metals' compounds, were typically 10% off (4 crystals), and static ones under 20 were 4% off (85, mostly measured at room temperature)."}, "notes": ["The indices and the reflectance, at normal incidence, hold well below the gap and above the vibrations, and the polarisability is by Clausius and Mossotti's relation. A single permittivity is a mean over directions, and the single index and the reflectance follow from the mean electronic permittivity. The principal indices are listed lowest first, and the birefringence is their spread.", "Tensors have x along a and y in the plane of a and b, and a Born tensor is that of the atom at its site's listed position, with a row for each direction of the field. An element's sites are numbered in the structure's order.", "The listed frequencies are harmonic, at Γ and transverse, with each degenerate set given once. Stability away from Γ wasn't calculated.", "The values leave out spin–orbit coupling.", "The remaining notes are on the crystal's structure and ground state.", "In a wide-gap oxide of Ti, V, Nb, Ta, Mo or W, the gap in r²SCAN is typically 0 to 15% below the measured edge of absorption, by our tests."], "caution": "The crystal's structure or ground state is in some doubt; see the notes after the results.", "structure": {"cell": {"a": 12.487, "b": 3.753, "c": 6.683, "beta": 106.94}, "sites": [["Ga", "4i", 0.0938, 0, 0.1951], ["Ta", "4i", 0.1911, 0, 0.769], ["O", "4i", 0.0647, 0, 0.8818], ["O", "4i", 0.1259, 0, 0.4925], ["O", "4i", 0.2722, 0, 0.1543], ["O", "4i", 0.3556, 0, 0.7932]], "relaxed_in": "r²SCAN", "starting_structure": "a calculated one from the Alexandria database"}, "values": {"static_permittivity": 12.3, "electronic_permittivity": 3.93, "ionic_permittivity": 8.38, "refractive_index": 1.98, "principal_refractive_indices": [1.945, 1.996, 2.006], "birefringence": 0.061, "reflectance_below_the_gap": 0.109, "electronic_polarisability_Å3_per_formula_unit": 8.84, "static_permittivity_tensor": [[13.0, 0, -2.3], [0, 13.4, 0], [-2.3, 0, 10.5]], "electronic_permittivity_tensor": [[3.91, 0, -0.12], [0, 3.98, 0], [-0.12, 0, 3.9]], "born_charges_e": [{"site": "Ga", "mean": 3.69, "tensor": [[3.84, 0, 0], [0, 3.26, 0], [-0.14, 0, 3.95]]}, {"site": "Ta", "mean": 5.5, "tensor": [[5.26, 0, -0.41], [0, 6.29, 0], [-0.29, 0, 4.94]]}, {"site": "O1", "mean": -2.42, "tensor": [[-3.98, 0, 0.63], [0, -1.23, 0], [0.6, 0, -2.06]]}, {"site": "O2", "mean": -1.96, "tensor": [[-0.99, 0, -0.01], [0, -0.99, 0], [-0.22, 0, -3.9]]}, {"site": "O3", "mean": -2.63, "tensor": [[-1.43, 0, -0.05], [0, -4.78, 0], [-0.04, 0, -1.67]]}, {"site": "O4", "mean": -2.18, "tensor": [[-2.71, 0, -0.16], [0, -2.56, 0], [0.09, 0, -1.27]]}], "infrared_active_frequencies_cm-1": [134, 204, 225, 260, 273, 286, 306, 330, 395, 475, 513, 553, 678, 715, 942], "permittivity_that_each_adds": [0.09, 0.51, 1.55, 0.71, 0.45, 1.14, 0.13, 0.35, 0.82, 0.49, 0.91, 0.59, 0.29, 0.15, 0.2], "other_optical_frequencies_cm-1": [100, 106, 120, 134, 159, 257, 269, 274, 282, 318, 378, 413, 492, 515, 543, 731, 788, 940], "highest_polar_longitudinal_frequency_cm-1": 1029}, "ground_state": {"method": "r²SCAN", "program": "dft", "energy_above_hull_meV_per_atom": 58, "magnetic_order": "none"}, "notes_on_the_results": {"notes": ["Of the 8.38 that the ions add to the mean permittivity, 1.55 comes from the vibration at 225 cm⁻¹ (kinetic energy 59% O and 38% Ga), 1.14 from that at 286 cm⁻¹ (87% O and 12% Ga) and 0.91 from that at 513 cm⁻¹ (95% O). The lowest vibration that adds 0.1 or more is at 204 cm⁻¹ (45% Ga, 40% O and 16% Ta), and adds 0.51. The polar vibrations' mean frequency, weighted by what each adds and taken over inverse squares, is 300 cm⁻¹. That leaves out those under 204 cm⁻¹, which together add only 0.09.", "The lowest optical vibration's kinetic energy is 60% Ta and 30% Ga, and the highest one's 96% O.", "The structure's symmetry forbids piezoelectricity.", "The remaining notes are on the crystal's structure and ground state.", "The crystal lies 58 meV per atom above another structure of this formula, one built by analogy with a form of InTaO₄, in space group P2/c."]}, "run_times": {"this_property": ["r²SCAN DFPT Γ-point phonons, permittivity and Born charges with their ground state (12 atoms, 72 k-points, further k-points of its own for the field's response): 30 s on 16 vCPUs (AMD EPYC)."]}}